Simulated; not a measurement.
{"formula": "Rb3UPu2S6", "space_group": "C2/m", "property": "Bader charges", "method": {"name": "r²SCAN+rVV10, with Bader's analysis of the density", "program": "our DFT code", "known_error": "In our tests on over 100 crystals, our DFT code's and VASP's mean charges of an element differed by 0.01 e in the median, and by about 0.3 e at most, in perchlorates, where our DFT code's match a calculation with all the electrons."}, "notes": ["A Bader charge is not an oxidation state: in a salt it's usually smaller, and in an alloy it also counts how the atoms share the space.", "Our own script averages the atoms' charges, and gives any maximum of the density on a bond between two like atoms of a non-metal or metalloid to those atoms.", "The values leave out spin–orbit coupling.", "The remaining notes are on the crystal's structure and ground state.", "A partly filled 5f shell has several states in r²SCAN, and a calculation can end in one that is up to 0.1 eV per atom above the lowest, with another gap and another ranking of the magnetic orders.", "The ground state's moments on uranium and plutonium are the spins alone, without the orbital moments that spin–orbit coupling brings. The real moments on uranium and plutonium, and their order, may be quite different, or they may vanish.", "r²SCAN puts the filled 5f levels of uranium and plutonium too high and the empty ones too low, so the real gap may be much wider than r²SCAN's.", "r²SCAN+rVV10 can choose the wrong magnetic order, or give one to a crystal that really has none."], "caution": "The crystal's structure or ground state is in some doubt; see the notes after the results.", "structure": {"cell": {"a": 7.209, "b": 12.461, "c": 7.969, "beta": 107.7}, "sites": [["Rb", "2a", 0, 0, 0], ["Rb", "4g", 0, 0.3327, 0], ["U", "2d", 0, 0.5, 0.5], ["Pu", "4h", 0, 0.1665, 0.5], ["S", "4i", 0.2339, 0, 0.6958], ["S", "8j", 0.2302, 0.3351, 0.6965]], "relaxed_in": "r²SCAN+rVV10", "starting_structure": "a calculated one from the Alexandria database"}, "values": {"mean_charges_e": {"Rb": 0.79, "U": 2.0, "Pu": 1.78, "S": -1.32}, "mean_basin_volumes_Å3": {"Rb": 27.7, "U": 21.3, "Pu": 21.2, "S": 32.3}}, "ground_state": {"method": "r²SCAN+rVV10", "program": "our DFT code", "energy_above_hull_meV_per_atom": 0, "magnetic_order": "ferromagnetic", "kind_of_order_is_decided_in_this_method": false}, "notes_on_the_results": {"notes": ["The remaining notes are on the crystal's structure and ground state.", "The magnetic order is undecided, since the states that were compared may fill their orbitals differently."]}, "run_times": {"this_property": ["Our DFT code, r²SCAN+rVV10 single point with Bader charges (12 atoms, 180 k-points, spin-polarised): 4.7 min on 16 vCPUs (AMD EPYC)."]}}